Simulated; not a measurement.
{"material": "AlN with Ca on 8.33% of the cation sites and Ti on 8.33% of the cation sites, stress-free", "series": ["AlN with 4 X on cation sites and 4 Ti on cation sites, in a cell of 48 formula units, stress-free: the element X changes", "AlN with n Ca on cation sites and n Ti on cation sites, in a cell of 48 formula units, stress-free: the number n changes", "Wurtzites with 4 Ca on cation sites and 4 Ti on cation sites, in a cell of 48 formula units, stress-free: the host changes", "AlN with 4 Ca on cation sites and 4 X on cation sites, in a cell of 48 formula units, stress-free: the element X changes"], "method": "Plane-wave PAW DFT in our DFT code, with static nuclei, in a neutral periodic cell of 48 formula units, Al40Ca4Ti4N48. Structures were searched with the learned potential PET-MAD, which also proposed the steps, and relaxed on r²SCAN+rVV10's forces at the k-point (¼, ¼, ¼). Values in r²SCAN, PBEsol and LDA are each relaxed again in that functional, on its own lattice, and HSE06's are single points on the r²SCAN+rVV10 structures. Energies, gaps and charges are taken on four k-points that include Γ, after a search for lower electronic states, which also tries spin in the main method, and in the others if the gap is narrow. A gap is between the last filled and the first empty level there, a defect's included. The smooth cutoff is centred at 570 eV, or 510 eV in HSE06. The cell's size and c/a are free, and it keeps its hexagonal shape. The cations are in one fixed quasi-random arrangement. Coordinations are Hoppe's effective ones, with their weighted bond lengths. The dopants' and vacancies' sites aren't searched again in the reversed state, so it can differ in energy. Uniform reversal is a climbing elastic band on which the columns of atoms along c are held in step. The atoms are otherwise free. A barrier is its top over the starting state. That top wasn't tested for a second unstable direction, so a lower way may lie beside it. The polarisation is half the charge that a reversal moves along c, by Berry phases. Those phases, and the images' and the reversed state's energies, are at (¼, ¼, ¼). The steepest slope is the field along c at which the band's own path would run downhill throughout. Nothing is relaxed in a field, so it only estimates the intrinsic coercive field. Real films switch by nuclei and moving walls, at lower fields. The free path holds no atoms, and its barrier depends on the cell's size. It was searched with PET-MAD, on which its way between the saddles rests. The other methods have only the saddle that is highest in the main one.", "known_errors": ["The checks against measurements give mean differences, for r²SCAN+rVV10 unless another method is named. Our marks were set beforehand. A value's is in brackets, and changes between compositions or stresses have to be within 50% of their size, with 80% going the right way.", "The polarisation, against the remanent one of AlScN, AlBN, AlYN, AlGdN, GaScN and ZnMgO films: 7% off on 15 values (mark 10%); the changes are 37% off; 6 of 6 go the right way. This met our marks.", "The steepest slope of a uniform reversal's energy against its polarisation, in stress-free cells, against alloy films' coercive fields: 4.0 times as large on 9 values (mark 50%). This missed our marks. In clamped AlScN it's 6 times. Films switch by nuclei and moving walls.", "That slope's relative changes, against those of coercive fields: the changes are 39% off; 12 of 14 go the right way. This met our marks.", "Barriers have no measured values. Other dopants weren't checked, nor the effects of vacancies.", "VASP's r²SCAN+rVV10 differs by 1% on 6 barriers (of 228 meV per formula unit on average).", "In undoped crystals, on 24 barriers (of 409 meV per formula unit on average), the differences from the RPA are 3% for r²SCAN+rVV10, 4% for r²SCAN, 8% for PBEsol, 4% for LDA and 2% for HSE06.", "The free path is searched twice, the second time harder, and the lower sound one is kept. ", "Our DFT code warns that the Berry phases' mesh is coarse, but 2×2×4 k-points changed 7 polarisations by 0.2% at most.", "Another quasi-random arrangement of the dopants changed 12 uniform barriers by 4% on average, and 19 meV per formula unit at most."], "starting_state": {"r²SCAN+rVV10": {"a_A": 3.18, "c_A": 5.02, "c_over_a": 1.579, "mean_u": 0.3855, "least_and_most_buckling_of_a_column_A": [0.31, 0.66], "volume_per_cation_site_A3": 21.98, "by_element": {"Al": {"coordination": 3.9, "bond_A": 1.896, "bader_charge_e": 2.49}, "Ca": {"coordination": 4.0, "bond_A": 2.24, "bader_charge_e": 1.43}, "Ti": {"coordination": 4.0, "bond_A": 1.937, "bader_charge_e": 2.05}, "N": {"coordination": 3.7, "bond_A": 1.905, "bader_charge_e": -2.37}}}, "gap_eV": {"r²SCAN+rVV10": 1.99, "HSE06": 2.96}}, "uniform_reversal": {"by the layered hexagonal structure": {"motion": "Each buckled layer flattens, and buckles the other way.", "barrier_meV_per_formula_unit": {"r²SCAN+rVV10": 183.9, "r²SCAN": 193.7, "PBEsol": 146.2, "LDA": 141.6, "HSE06": 183.2}, "polarisation_uC_per_cm2": {"r²SCAN+rVV10": 126.8, "r²SCAN": 126.7, "PBEsol": 125.7, "LDA": 127.4}, "steepest_slope_as_a_field_there_and_back_MV_per_cm": {"r²SCAN+rVV10": [24.2, 23.0], "r²SCAN": [25.3, 23.8], "PBEsol": [20.1, 19.1], "LDA": [20.0, 18.9]}, "reversed_state's_energy_meV_per_formula_unit": {"r²SCAN+rVV10": 15.3, "r²SCAN": 15.1, "PBEsol": 13.8, "LDA": 14.3}, "r²SCAN+rVV10": {"anions'_mean_travel_against_the_cations_A": 1.154, "effective_charge_of_an_anion_over_that_travel_e": -3.01, "images": {"charge_switched_uC_per_cm2": [0.0, 7.3, 19.7, 38.7, 66.0, 102.4, 132.5, 156.8, 191.1, 216.8, 234.5, 246.2, 253.7], "energy_meV_per_formula_unit": [0.0, 12.9, 52.7, 110.9, 162.7, 180.4, 180.3, 183.8, 164.8, 115.6, 63.2, 27.7, 15.3], "largest_force_left_eV_per_A": 0.04}}, "top": {"r²SCAN+rVV10": {"a_A": 3.342, "c_A": 4.305, "c_over_a": 1.288, "mean_u": 0.5258, "least_and_most_buckling_of_a_column_A": [-0.13, -0.07], "volume_per_cation_site_A3": 20.82, "by_element": {"Al": {"coordination": 4.3, "bond_A": 1.942, "bader_charge_e": 2.51}, "Ca": {"coordination": 4.9, "bond_A": 2.214, "bader_charge_e": 1.38}, "Ti": {"coordination": 4.7, "bond_A": 1.986, "bader_charge_e": 2.07}, "N": {"coordination": 4.2, "bond_A": 1.955, "bader_charge_e": -2.38}}}, "gap_eV": {"r²SCAN+rVV10": 1.5, "HSE06": 2.39}}}}, "lowest_free_path_found": {"search": "PET-MAD relaxed 10 paths, towards 1 reversed state. The one that was kept, by its r²SCAN+rVV10 top, began as the route by the layered hexagonal structure, taken by single columns. It has 21 high summits in PET-MAD, of which r²SCAN+rVV10 refined 1.", "barrier_meV_per_formula_unit": {"r²SCAN+rVV10": 80.6, "r²SCAN": 76.4, "PBEsol": 79.2, "LDA": 82.9, "HSE06": 76.9}, "r²SCAN+rVV10": {"barrier_eV_per_cell": 3.87, "barrier_over_the_lowest_uniform_one": 0.44, "columns_at_the_top": {"under a fifth of the way": 11, "on their way": 1, "over four fifths of the way": 12}}, "top": {"r²SCAN+rVV10": {"a_A": 3.186, "c_A": 5.113, "c_over_a": 1.605, "mean_u": 0.4978, "least_and_most_buckling_of_a_column_A": [-0.7, 0.7], "volume_per_cation_site_A3": 22.47, "by_element": {"Al": {"coordination": 3.9, "bond_A": 1.891, "bader_charge_e": 2.5}, "Ca": {"coordination": 4.0, "bond_A": 2.269, "bader_charge_e": 1.44}, "Ti": {"coordination": 3.9, "bond_A": 1.929, "bader_charge_e": 2.04}, "N": {"coordination": 3.7, "bond_A": 1.898, "bader_charge_e": -2.37}}}, "gap_eV": {"r²SCAN+rVV10": 2.13, "HSE06": 3.03}}}, "changes": {"from": "AlN, stress-free", "the barrier to uniform reversal by the layered hexagonal structure, in meV per formula unit": {"r²SCAN+rVV10": -42.3, "r²SCAN": -41.1, "PBEsol": -48.3, "LDA": -52.5, "HSE06": -40.4, "methods_agree_on_the_sign": "yes"}, "the barrier on the lowest free path found, in meV per formula unit": {"r²SCAN+rVV10": -14.4, "r²SCAN": -15.0, "PBEsol": -13.3, "LDA": -13.1, "HSE06": -15.1, "methods_agree_on_the_sign": "yes"}, "the polarisation that reverses by the layered hexagonal structure, in μC/cm²": {"r²SCAN+rVV10": -8.2, "r²SCAN": -8.0, "PBEsol": -8.1, "LDA": -8.6, "methods_agree_on_the_sign": "yes"}}, "r²SCAN+rVV10_structure_at_the_top_by_the_layered_hexagonal_structure": {"cell_A": [[10.027, 0.0, 0.0], [0.0, 11.578, 0.0], [0.0, 0.0, 8.609]], "fractional_positions": {"Al": "0.0018 0.9995 0.9674; 0.1633 0.2483 0.9673; 0.9995 0.1658 0.2135; 0.1635 0.4123 0.2137; 0.9956 0.0006 0.4614; 0.1619 0.2497 0.4622; 0.9984 0.1661 0.7159; 0.1573 0.4085 0.7143; 0.0028 0.5003 0.9612; 0.1569 0.7551 0.9631; 0.9996 0.6651 0.2171; 0.1635 0.9205 0.2170; 0.9977 0.5004 0.4680; 0.1573 0.7506 0.4664; 0.9968 0.6656 0.7121; 0.1574 0.9197 0.7116; 0.3286 0.9955 0.9672; 0.4996 0.2487 0.9689; 0.3305 0.1681 0.2099; 0.4970 0.4144 0.2131; 0.4987 0.2501 0.4610; 0.3304 0.1651 0.7212; 0.3279 0.4958 0.9511; 0.5046 0.7498 0.9566; 0.4991 0.9193 0.2180; 0.5092 0.7491 0.4732; 0.5069 0.9193 0.7101; 0.8338 0.2535 0.9571; 0.6664 0.1694 0.2208; 0.6731 0.9978 0.4631; 0.8342 0.2494 0.4722; 0.6674 0.1637 0.7088; 0.8389 0.4186 0.7119; 0.6709 0.5024 0.9604; 0.8407 0.7485 0.9596; 0.8373 0.9183 0.2144; 0.6715 0.5014 0.4703; 0.8381 0.7530 0.4697; 0.6793 0.6709 0.7109; 0.8384 0.9175 0.7133", "Ca": "0.3325 0.0031 0.4684; 0.5097 0.4093 0.7201; 0.3308 0.6769 0.7189; 0.6677 0.0025 0.9673", "Ti": "0.3300 0.6647 0.2132; 0.3285 0.4953 0.4751; 0.8368 0.4138 0.2183; 0.6710 0.6685 0.2199", "N": "0.9988 0.0043 0.2270; 0.1623 0.2494 0.2236; 0.9984 0.1665 0.4775; 0.1553 0.4138 0.4722; 0.9976 0.0051 0.7287; 0.1597 0.2478 0.7322; 0.9949 0.1677 0.9781; 0.1637 0.4158 0.9815; 0.0021 0.4996 0.2298; 0.1628 0.7495 0.2258; 0.9981 0.6622 0.4723; 0.1437 0.9071 0.4726; 0.0008 0.4995 0.7255; 0.1394 0.7615 0.7324; 0.9993 0.6613 0.9835; 0.1618 0.9166 0.9847; 0.3306 0.0031 0.2126; 0.4965 0.2499 0.2264; 0.3295 0.1926 0.4824; 0.5058 0.4204 0.4610; 0.3291 0.9954 0.7410; 0.5013 0.2238 0.7332; 0.3296 0.1692 0.9769; 0.4982 0.4227 0.9912; 0.3265 0.4961 0.2339; 0.5022 0.7474 0.2319; 0.3325 0.6665 0.4646; 0.5196 0.9059 0.4717; 0.3127 0.4886 0.7190; 0.5279 0.7580 0.7271; 0.3327 0.6627 0.9874; 0.4814 0.9036 0.9858; 0.6704 0.0016 0.2392; 0.8379 0.2513 0.2344; 0.6678 0.1708 0.4684; 0.8342 0.4172 0.4757; 0.6748 0.0014 0.7080; 0.8329 0.2536 0.7215; 0.6706 0.1920 0.9886; 0.8383 0.4187 0.9803; 0.6677 0.4988 0.2279; 0.8374 0.7503 0.2328; 0.6736 0.6644 0.4726; 0.8378 0.9149 0.4740; 0.6931 0.5132 0.7306; 0.8385 0.7513 0.7225; 0.6724 0.6677 0.9836; 0.8553 0.9037 0.9816"}}, "run_times": ["one route's r²SCAN+rVV10 relaxations and elastic bands in our DFT code, with starts and steps from PET-MAD (96 atoms): 753 s on 8 vCPUs (AMD EPYC).", "a search for paths with PET-MAD, and its r²SCAN+rVV10 saddles in our DFT code, 2 runs (96 atoms): 2,065 to 6,049 s each on 16 vCPUs (AMD EPYC, Intel Xeon).", "r²SCAN+rVV10 single points in our DFT code, with a search for lower electronic states and Bader charges (96 atoms): 532 s on 16 vCPUs (AMD EPYC).", "the phases, bands and saddle relaxed again in r²SCAN, in our DFT code, with steps from PET-MAD (96 atoms): 320 s on 8 vCPUs (AMD EPYC).", "r²SCAN single points in our DFT code, with a search for lower electronic states (96 atoms): 130 s on 16 vCPUs (AMD EPYC).", "the phases, bands and saddle relaxed again in PBEsol, in our DFT code, with steps from PET-MAD (96 atoms): 343 s on 8 vCPUs (AMD EPYC).", "PBEsol single points in our DFT code, with a search for lower electronic states (96 atoms): 31 s on 16 vCPUs (AMD EPYC).", "the phases, bands and saddle relaxed again in LDA, in our DFT code, with steps from PET-MAD (96 atoms): 309 s on 8 vCPUs (AMD EPYC).", "LDA single points in our DFT code, with a search for lower electronic states (96 atoms): 28 s on 16 vCPUs (AMD EPYC).", "HSE06 single points in our DFT code, with a search for lower electronic states (96 atoms): 2,028 s on 16 vCPUs (Intel Xeon).", "r²SCAN+rVV10 single points in our DFT code, with a search for lower electronic states and Berry phases (96 atoms): 199 s on 16 vCPUs (AMD EPYC).", "r²SCAN single points in our DFT code, with a search for lower electronic states and Berry phases (96 atoms): 205 s on 16 vCPUs (AMD EPYC).", "PBEsol single points in our DFT code, with a search for lower electronic states and Berry phases (96 atoms): 49 s on 16 vCPUs (AMD EPYC).", "LDA single points in our DFT code, with a search for lower electronic states and Berry phases (96 atoms): 47 s on 16 vCPUs (AMD EPYC)."]}